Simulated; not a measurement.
{"step": "Ru(C6H6)(chd)* → Ru(cyclo[CCHCHCHCHCH])(chd)* + H*", "covered_by": "H*, 20 in the cell, or 11.8 a nm²", "abbreviations": {"chd": "1,3-cyclohexadiene, C6H8", "C6H6": "benzene, C6H6"}, "face": "Ru(10-15)", "about": "Part of a network of reactions for the thermal atomic layer deposition of Ru on itself. The slab was cut from the crystal at rev-vdW-DF2's lattice (a = 2.711, c = 4.276 Å), and is 7.2 Å thick, with its lowest 50% of atoms held. It has narrow (0001) terraces, between steps of both close-packed sorts. In rev-vdW-DF2's tests of this slab with Cl, CO and an adatom, a finer k-mesh than the energies' moved an energy of adsorption by up to 0.01 eV (0.6%), a wider cell (where the site was the same) by 0.01 eV (0.6%), and more held layers by 0.13 eV (7.0%), where the percentages are of those energies' mean size.", "method": "Plane-wave PAW DFT in our DFT code. rev-vdW-DF2 made the structures and vibrations, from starts that learned potentials proposed, and r²SCAN+rVV10, optB88-vdW and RPBE are single points on those structures. optB88-vdW is close kin to rev-vdW-DF2, so their agreement shows little. RPBE has no dispersion, so it binds large fragments too weakly, to the slab and to each other. A star marks what is adsorbed. Energies are electronic, with no zero-point energy unless they say so. PET-MAD ran with D3 dispersion. The slab is Ru100, with its lowest 50 atoms held, in a cell of 1.69 nm² by 25 Å, with a dipole correction. Its k-mesh is 2×2 shifted for structures and 2×2 shifted for energies, which are extrapolated from a Gaussian smearing of 0.2 eV. Each energy had a search for lower electronic states. rev-vdW-DF2's also tested for a magnet, and the other methods have spin only where it found one. In a bond or a structure the slab's atoms are marked (s) and the layer's (l), and z is from the slab's highest atom under the layer alone. Atoms count as bonded within 1.22 times the sum of their covalent radii plus 0.1 Å, and hollows of different stacking aren't told apart. Wavenumbers are with the slab held still, so by the reduced mass the stretch of a bond to one of its atoms is too low, by up to about half where that atom is much the lighter. The layer is held still too, so the stretch of a heavy atom's bond to one of its light atoms can be several times too low. The layer's copies are spectators, and whatever the equation names is added to them. Every structure has that same count, which stay whole on the slab but are arranged anew, and its energy is taken against the layer alone, as its own search arranged it, which needn't be the lowest way. What is added can squeeze the spectators into the rest of a small cell, which can cost more than on a wide face at this coverage. Only a metal atom that is added, bare or in a complex, may bond to spectators, and not if one of its ligands is their like. Any other bond to one counts as another species, and so as another step. Whether such a layer would form, or last at a process's temperature, isn't tested here. Each reactant and product is at its lowest found, in a cell of its own with the whole layer. But Ru(C6H6)(chd)* was sought by landing the free molecule, so a lower form may lie behind a barrier. A path may pass through such a form, and the values still count from the given one.", "the_layer_alone_in_rev-vdW-DF2": {"copies_by_their_bonds": {"H to 3 Ru": 10, "H to 2 Ru": 10}}, "search": "The learned potential PET-MAD began 18 scans and 40 guesses with the bonds half made, tried tops in 80 further arrangements of the spectators, and refined the lowest. DFT tried 3 of its lowest paths, and a lower one may exist. Moves between sites, of the spectators too, are taken to be faster than the step.", "known_errors": ["Against 15 barriers of small molecules on Ru, Rh, Ir and NiAl, derived from measurements (three are those of functionals that match molecular beams, one of them RPBE), the mean absolute error was 0.41 eV (46% of the mean size) in rev-vdW-DF2, 0.50 (55%) in r²SCAN+rVV10, 0.35 (39%) in optB88-vdW and 0.16 (18%) in RPBE. On average rev-vdW-DF2 put the 7 from the gas 0.56 eV (77%) too low, the 5 splittings on the surface 0.29 eV (31%) too low and the 3 recombinations 0.28 eV (22%) too high. In rev-vdW-DF2, 29 differences between them of over 0.2 eV (0.87 on average) were 58% off, and 86% had the right sign. So rev-vdW-DF2 missed our pass mark (0.2 eV and 25%, with differences under 50% off and 85% right in sign). RPBE met it. Trends between faces are barely tested. No measured case had a halogen, a precursor or a large ligand, or was on Mo or a silicide.", "In all 26 whole reactions that were checked against tabulated enthalpies (of metal halides, carbonyls and RuO₄), all four methods put the way from the gaseous precursor to the film too far uphill, by a mean 1.6 to 1.9 eV a molecule (47% to 57% of the mean size). Their spread doesn't show this error, and how it's shared among the steps is unknown.", "That check is of clean faces. Among spectators only two values were checked, water's binding among O on Ru and CO's barrier to burning among O on Rh (with 0.44 of a layer, against the measured 0.5), and the mean absolute error was 0.18 eV (20% of the mean size) in rev-vdW-DF2, 0.33 (37%) in r²SCAN+rVV10, 0.18 (21%) in optB88-vdW and 0.27 (30%) in RPBE. These are too few for a pass.", "A lower arrangement may exist. A fragment that is no step's reactant has seldom had such a start.", "Of 161 random states and tops on covered faces, a search twice as long from another seed found one lower by over 0.1 eV for 29 (18%), by 1.12 eV at most, and only a higher one for 25. It found one for 1 of the 2 that had none.", "In 14 random cases with no spin in the narrower cells, VASP's r²SCAN+rVV10 gave the saddles' heights over their two ends within 0.008 eV of this program's on average (1.0% of their mean size), and 0.04 eV at worst."], "outcome": "The top is a saddle that was converged on DFT's forces, with a negative curvature along its mode. DFT relaxations from its two sides gave the structures before and after it. Those could stop at 0.05 eV/Å, so either may be a shelf and no true minimum.", "top_above_the_reactants_eV": {"covered": {"rev-vdW-DF2": 0.82, "r²SCAN+rVV10": 0.91, "optB88-vdW": 0.9, "RPBE": 1.17, "range": "0.35 eV, 37% of their mean size (0.09 eV without RPBE)"}, "clean": {"rev-vdW-DF2": 0.24, "r²SCAN+rVV10": 0.24, "optB88-vdW": 0.28, "RPBE": 0.28}}, "top_above_the_free_molecule_eV": {"covered": {"rev-vdW-DF2": -1.89, "r²SCAN+rVV10": -2.33, "optB88-vdW": -1.5, "RPBE": 1.47, "range": "3.80 eV, 211% of their mean size (0.83 eV without RPBE)", "signs": "differ, but only by RPBE's"}, "clean": {"rev-vdW-DF2": -3.84, "r²SCAN+rVV10": -4.44, "optB88-vdW": -3.51, "RPBE": -0.75}}, "rise_of_the_top_from_the_clean_face_eV": {"rev-vdW-DF2": 1.95, "r²SCAN+rVV10": 2.11, "optB88-vdW": 2.01, "RPBE": 2.21, "range": "0.26 eV, 13% of their mean size (0.16 eV without RPBE)", "signs": "agree"}, "entrance": "PET-MAD pressed the molecule through the layer onto the slab and lifted it off in several ways, and DFT relaxed only the highest point of the lowest one or two, with the height of its centre held and springs that keep its bonds from stretching far, which can raise it. A point whose layer then moved by over 0.8 Å is passed over, so the easiest way in may be lower. It lay 3.6 Å from the slab, and at -0.51 eV against the free molecule in rev-vdW-DF2. So no clear barrier over the gas was seen, but the potential may hide one further in.", "rates": {"about": "By transition-state theory, at kT/h over the highest in free energy of the top and the two sides, with no tunnelling, diffusion or count of equivalent paths. Where two fragments meet, a constant is per site, and is to be multiplied by both coverages. The adsorbate's atoms vibrate harmonically on a rigid slab, with imaginary modes and those under 50 cm⁻¹ raised to that, which understates the entropy of what is loosely bound. They leave out the layer's own vibrations and the entropy of its arrangements. The products apart have no energy here, so no rise to them is counted.", "°C": [200, 300, 400], "forward": {"rev-vdW-DF2_zero_point_change_to_the_top_eV": -0.2, "rev-vdW-DF2_prefactor_over_the_top_at_300_°C_per_s": "1.0e+13", "log10_rate_constant_per_s": {"rev-vdW-DF2": [6.3, 7.5, 8.4], "r²SCAN+rVV10": [5.3, 6.7, 7.7], "optB88-vdW": [5.4, 6.8, 7.8], "RPBE": [2.5, 4.5, 5.8], "range": [3.8, 3.0, 2.6], "range_without_RPBE": [1.0, 0.8, 0.7]}}, "from_the_gas": {"about": "Of an ideal gas that is trapped at every collision, and then either leaves or takes this step, on 15 sites a nm². It assumes a free way to where the path begins, which may be a ready hole in the layer, so the real chance may be orders of magnitude lower.", "collisions_per_site_and_s_at_10_Pa": [5000.0, 4600.0, 4200.0], "log10_chance_per_collision_if_the_way_in_is_free": {"rev-vdW-DF2": [0.0, 0.0, 0.0], "r²SCAN+rVV10": [0.0, 0.0, 0.0], "optB88-vdW": [0.0, 0.0, 0.0], "RPBE": [-20.0, -17.5, -15.7], "range": [20.0, 17.5, 15.7], "range_without_RPBE": [0.0, 0.0, 0.0]}}}, "in_rev-vdW-DF2": {"apart": {"Ru(C6H6)(chd)*": "Ru to 5 Ru; C to 1 Ru (×7); Ru to a spectator's H", "H*": "H to 2 Ru"}, "along_the_path": {"before": {"eV_against_the_top_on_the_structures_mesh": -0.68, "parting_C22–H23_Å": 1.11, "bonded": "Ru to 5 Ru; C to 1 Ru (×5); H to 1 Ru; C to 2 Ru"}, "top": {"eV_against_the_top_on_the_structures_mesh": 0.0, "parting_C22–H23_Å": 1.69, "bonded": "Ru to 5 Ru; C to 1 Ru (×5); H to 1 Ru (×2); C to 3 Ru"}, "after": {"eV_against_the_top_on_the_structures_mesh": -0.53, "parting_C22–H23_Å": 2.71, "bonded": "Ru to 5 Ru; C to 1 Ru (×5); H to 1 Ru; C to 3 Ru; H to 3 Ru"}}, "at_the_top": {"bonds_to_the_slab_Å": {"Ru1–Ru(s)": [2.68, 2.68, 2.71, 2.76, 2.81], "C2–Ru(s)": [2.35], "H3–Ru(s)": [1.97], "C16–Ru(s)": [2.24], "C18–Ru(s)": [2.38], "C20–Ru(s)": [2.1], "C22–Ru(s)": [2.11, 2.27, 2.44], "H23–Ru(s)": [1.66], "C24–Ru(s)": [2.17]}, "own_bonds_Å": {"Ru1–C2": 2.17, "C2–H3": 1.14, "Ru1–C4": 2.19, "C2–C4": 1.44, "Ru1–C6": 2.33, "C4–C6": 1.41, "C6–C8": 1.51, "C8–C11": 1.54, "Ru1–C14": 2.31, "C2–C14": 1.43, "C11–C14": 1.51, "C16–C18": 1.45, "C18–C20": 1.45, "C20–C22": 1.46, "C22–C24": 1.45, "Ru1–C26": 2.34, "C16–C26": 1.51, "C24–C26": 1.47}, "bader_charge_e": -0.39, "bader_charges_e": {"Ru1": 0.36, "C2": -0.2, "C4": -0.09, "C6": -0.09, "C8": 0.05, "C11": 0.05, "C14": -0.1, "C16": -0.1, "C18": -0.12, "C20": -0.1, "C22": -0.24, "C24": -0.12, "C26": -0.11}, "work_function_eV": {"the_layer_alone": 5.53, "with_it": 4.32}, "wavenumbers_cm-1": "787i 70 94 117 130 137 149 169 187 204 223 237 263 277 298 326 380 400 429 442 481 527 531 554 566 573 605 759 769 775 796 808 819 831 833 852 860 884 889 921 932 950 963 979 982 993 1053 1079 1109 1111 1130 1154 1186 1214 1231 1245 1270 1272 1302 1310 1342 1355 1374 1389 1428 1446 1461 1813 2469 2906 2922 2945 2951 2967 2980 3016 3045 3051 3077 3078 3086", "to_the_nearest_spectators_Å": ["H25–H(l) 1.99", "H5–H(l) 2.08", "C20–H(l) 2.36"], "structure_Å": "Ru1 0.00 0.00 0.81; C2 1.75 -0.52 1.97; H3 2.85 -0.72 1.70; C4 0.83 -1.63 2.02; H5 1.07 -2.57 1.52; C6 -0.39 -1.36 2.66; H7 -1.17 -2.12 2.56; C8 -0.41 -0.55 3.94; H9 -0.11 -1.21 4.76; H10 -1.45 -0.24 4.18; C11 0.52 0.68 3.86; H12 1.24 0.67 4.70; H13 -0.04 1.62 3.97; C14 1.30 0.70 2.57; H15 1.95 1.58 2.44; C16 -3.13 -0.07 1.85; H17 -2.91 -0.96 2.44; C18 -4.46 0.46 2.08; H19 -5.14 -0.08 2.74; C20 -4.74 1.86 1.81; H21 -5.36 2.43 2.50; C22 -3.78 2.53 0.95; H23 -4.06 4.20 0.87; C24 -2.39 2.13 1.00; H25 -1.65 2.93 0.92; C26 -1.98 0.88 1.68; H27 -1.50 1.11 2.64; Ru(s) -0.58 1.14 -1.55; Ru(s) 0.71 -1.25 -1.55; Ru(s) -1.86 -1.10 -0.78; Ru(s) 1.30 2.19 -0.14; Ru(s) 2.63 -0.17 -0.18; Ru(s) -4.29 -0.87 0.12; Ru(s) -5.74 1.43 0.01; Ru(s) -4.43 3.71 -0.68; Ru(s) -3.15 1.32 -0.86; H(l) 0.32 3.22 0.98; H(l) 2.43 -3.33 0.14; H(l) -6.88 2.41 0.97"}}, "notes": ["In RPBE the reactant lies above the free molecule at this structure, so barriers and rates from that state mean little there."], "doubts": ["Some of these results are doubtful; see the notes after them."], "notes_on_the_results": {"doubts": ["Ru(C6H6)(chd)* has a ring that lies on the surface, and holds its Ru by only one carbon, so it's well on the way to splitting.", "Ru(C6H6)(chd)* on the clean face has a ring that lies on the slab, and holds its Ru by only one carbon, so it's well on the way to splitting.", "In rev-vdW-DF2 2 of 4 starts of Ru(C6H6)(chd)* on the clean face didn't stay as they were. The lowest of those became Ru(chd)* + C6H6*, 0.92 eV below the given state, which may be short-lived."]}, "run_times": ["a search for a fragment's layers with the learned potential PET-MAD (140 atoms): 1,670 s on 16 vCPUs (AMD EPYC).", "anneals by molecular dynamics, and relaxations with a learned potential, and not DFT (120 atoms): 63 s on one shared H100.", "relaxations with a learned potential, and not DFT (120 atoms): 1 s on one shared H100.", "rev-vdW-DF2 relaxation of a slab in our DFT code, 4 runs (120 atoms): 158 to 213 s each on 16 vCPUs (AMD EPYC).", "rev-vdW-DF2 single point on a slab in our DFT code, with a search for lower electronic states, 4 runs (120 to 147 atoms): 68 to 2,013 s each on 16 vCPUs (AMD EPYC, Intel Xeon).", "a search for a fragment's poses with the learned potential PET-MAD (127 atoms): 1,795 s on 16 vCPUs (AMD EPYC).", "a search for a step's saddles with the learned potential PET-MAD, 2 runs (127 to 147 atoms): 1,588 to 1,900 s each on 16 vCPUs (AMD EPYC).", "a search for a fragment's poses among spectators with the learned potential PET-MAD (147 atoms): 1,749 s on 16 vCPUs (AMD EPYC).", "rev-vdW-DF2 search for a saddle and its ends in our DFT code, with the learned potential PET-MAD choosing the steps (147 atoms): 1,760 s on 16 vCPUs (AMD EPYC).", "r²SCAN+rVV10 single point on a slab in our DFT code, with a search for lower electronic states, 2 runs (120 to 147 atoms): 339 to 395 s each on 16 vCPUs (AMD EPYC).", "optB88-vdW single point on a slab in our DFT code, with a search for lower electronic states, 2 runs (120 to 147 atoms): 81 to 85 s each on 16 vCPUs (AMD EPYC).", "RPBE single point on a slab in our DFT code, with a search for lower electronic states, 2 runs (120 to 147 atoms): 63 to 82 s each on 16 vCPUs (AMD EPYC).", "rev-vdW-DF2 force constants of an adsorbate by finite differences in our DFT code, 5 runs (147 atoms): 1,519 to 2,542 s each on 16 vCPUs (Intel Xeon)."]}